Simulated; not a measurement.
{"title": "Be dissolved in hexagonal NbN", "series": ["Be in conducting nitrides, between the sites", "Be in conducting nitrides, on a metal's site", "Be in conducting nitrides, on a non-metal's site", "Guests in hexagonal NbN, between the sites", "Guests in hexagonal NbN, on the N site", "Guests in hexagonal NbN, on the Nb site"], "method": "Plane-wave PAW DFT in our DFT code, in a neutral periodic cell of the ideal crystal, of fixed size, at 0 K, with no zero-point energy or spin–orbit coupling. The learned potential PET-OMat-S 1.0 proposed starting structures, and gives none of the values. r²SCAN relaxed them with quicker settings: a 2×2×2 k-mesh, a smearing of 0.2 eV, coarser grids, larger cores for a host's late metals, and plane waves that fade out around 390 eV. r²SCAN's energies are single points at those structures, on a 6×6×6 mesh (interpolated from a coarser one) with that cutoff at 510 eV and a search for lower electronic and magnetic states, and are extrapolated from a smearing of 0.1 eV to none. PBEsol, RPBE and optB86b-vdW gave single points on the coarse mesh, with spin only where r²SCAN has moments and with those structures stretched to each one's own lattice, and take r²SCAN's correction for the mesh.", "definitions": "A solution energy is that of putting one guest atom in the crystal, and is positive where that costs energy. The guest comes from hexagonal close-packed Be. A removed host atom goes to a reservoir at either of two limits. Each is where the host meets that pure element (body-centred cubic Nb; N₂ gas) or, if that comes first, where the other element's vacancies cost nothing. Each method has its own limits, which are named as in r²SCAN. These are outer bounds, which ignore antisites, the host's other compounds and any that the guest would form. A relaxation volume is by how much the defect would swell the crystal at a fixed shape (which the bulk modulus also assumes), from the cell's pressure. The strain energy is roughly what that swelling would take off the solution energy, and hasn't been taken off. A route's highest saddle includes the making of any vacancy, and so is its activation energy in equilibrium, along its easiest direction. Routes and sites that aren't listed aren't compared, and may be lower.", "known_errors": "These solution energies haven't been checked against measurements. Interstitials' barriers in compounds haven't been checked against measurements. In compounds, activation energies were on average 51% off the measured ones, and 9 of 10 were too high. That misses our mark for the values. In tests, a final mesh 1.6 times as dense moved 9 solution energies by 0.03 eV on average (0.9% of their size, and 0.06 eV at most). Cells of twice the size moved 15 solution energies by 0.05 eV on average (1.4% of their size, and 0.19 eV at most). VASP in our DFT code's place moved 9 solution energies by 0.01 eV on average (0.3% of their size, and 0.03 eV at most).", "host": {"name": "hexagonal NbN", "structure": "WC type", "space_group": "P-6m2 (187)", "r²SCAN lattice constants, Å": [2.953, 2.953, 2.876], "r²SCAN bulk modulus, GPa": 332, "supercell": "128 sites, at least 11.5 Å from their images", "formation energy, eV per atom": {"r²SCAN": -1.33, "PBEsol": -1.33, "RPBE": -0.95, "optB86b-vdW": -1.34}, "r²SCAN mean Bader charges, e": {"Nb": 1.59, "N": -1.59}, "r²SCAN chemical potentials, in eV from the pure elements'": {"Nb-rich": {"Nb": 0.0, "N": -2.66}, "N-rich": {"Nb": -2.66, "N": 0.0}}}, "sites": {"on the Nb site": {"solution energy, eV": {"against pure Nb": {"r²SCAN": 3.64, "PBEsol": 3.42, "RPBE": 3.14, "optB86b-vdW": 3.41}, "Nb-rich": {"r²SCAN": 3.64, "PBEsol": 3.42, "RPBE": 3.14, "optB86b-vdW": 3.41}, "N-rich": {"r²SCAN": 0.98, "PBEsol": 0.76, "RPBE": 1.23, "optB86b-vdW": 0.74}}, "agreement": "r²SCAN, PBEsol, RPBE and optB86b-vdW put its value against pure Nb from 3.14 to 3.64 eV, a spread of 14% of r²SCAN's value.", "in r²SCAN": {"guest's nearest atoms' distances, Å": {"N": [1.81, 1.81, 1.81], "Nb": [2.29]}, "guest's Bader charge, e": 1.65, "guest's Bader volume, Å³": 2.4, "guest's moment, μB": 0.03, "relaxation volume, Å³": -3.1, "those distances in the perfect crystal, Å": {"N": [2.23, 2.23, 2.23, 2.23, 2.23, 2.23], "Nb": [2.88, 2.88]}, "guest's distance from the site, Å": 0.67, "largest move of a host atom, Å": 0.1, "strain energy of the fixed cell, eV": 0.01, "atoms around the guest (x y z from it, Å)": "N 1.41 -0.81 -0.79; N -1.41 -0.81 -0.79; N 0.00 1.63 -0.79; Nb 0.00 0.00 -2.29; N 1.54 -0.89 2.17; N -1.54 -0.89 2.17; N 0.00 1.78 2.17; Nb 1.47 -2.52 0.67; Nb -1.47 -2.52 0.67; Nb 2.92 -0.01 0.67; Nb 1.45 2.53 0.67; Nb -2.92 -0.01 0.67; Nb -1.45 2.54 0.67; Nb 0.00 0.00 3.44; N 0.00 -3.39 -0.77; N 2.94 1.70 -0.77; N -2.94 1.70 -0.77"}}, "on the N site": {"solution energy, eV": {"against pure N": {"r²SCAN": 6.22, "PBEsol": 5.94, "RPBE": 5.12, "optB86b-vdW": 5.92}, "Nb-rich": {"r²SCAN": 3.56, "PBEsol": 3.28, "RPBE": 3.21, "optB86b-vdW": 3.25}, "N-rich": {"r²SCAN": 6.22, "PBEsol": 5.94, "RPBE": 5.12, "optB86b-vdW": 5.92}}, "agreement": "r²SCAN, PBEsol, RPBE and optB86b-vdW put its value against pure N from 5.12 to 6.22 eV, a spread of 18% of r²SCAN's value.", "in r²SCAN": {"guest's nearest atoms' distances, Å": {"Nb": [2.27, 2.27, 2.27, 2.27, 2.27, 2.27], "N": [2.9, 2.9]}, "guest's Bader charge, e": 0.99, "guest's Bader volume, Å³": 3.6, "guest's moment, μB": 0.0, "relaxation volume, Å³": 4.7, "those distances in the perfect crystal, Å": {"Nb": [2.23, 2.23, 2.23, 2.23, 2.23, 2.23], "N": [2.88, 2.88]}, "guest's distance from the site, Å": 0.0, "largest move of a host atom, Å": 0.05, "strain energy of the fixed cell, eV": 0.02, "atoms around the guest (x y z from it, Å)": "Nb 0.00 -1.75 -1.45; Nb 0.00 -1.75 1.45; Nb 1.52 0.88 -1.45; Nb 1.52 0.88 1.45; Nb -1.52 0.88 -1.45; Nb -1.52 0.88 1.45; N 0.00 0.00 2.90; N 0.00 0.00 -2.90; N 1.49 -2.58 0.00; N 2.98 0.01 0.00; N -1.49 -2.58 0.00; N 1.49 2.58 0.00; N -2.98 0.01 0.00; N -1.50 2.58 0.00"}}, "added, as an interstitial": {"solution energy, eV": {"r²SCAN": 2.15, "PBEsol": 2.16, "RPBE": 2.11, "optB86b-vdW": 2.12}, "agreement": "r²SCAN, PBEsol, RPBE and optB86b-vdW put it from 2.11 to 2.16 eV, a spread of 2% of r²SCAN's value.", "in r²SCAN": {"form": "The guest lies off the sites, 1.7 Å from the nearest.", "guest's nearest atoms' distances, Å": {"N": [1.67, 1.67, 1.67]}, "guest's Bader charge, e": 1.17, "guest's Bader volume, Å³": 2.8, "guest's moment, μB": 0.0, "relaxation volume, Å³": 6.6, "atoms around the guest (x y z from it, Å)": "N 1.45 0.84 0.00; N 0.00 -1.67 0.00; N -1.45 0.84 0.00; Nb 1.53 -0.88 1.49; Nb 0.00 1.77 1.49; Nb 0.00 1.77 -1.49; Nb 1.53 -0.88 -1.49; Nb -1.53 -0.89 1.49; Nb -1.53 -0.89 -1.49; N 1.48 0.86 2.89; N -1.48 0.86 2.89; N 0.00 -1.71 2.89; N 1.48 0.86 -2.89; N -1.48 0.86 -2.89; N 0.00 -1.71 -2.89; N 0.00 3.41 0.00; N 2.95 -1.71 0.00; N -2.96 -1.71 0.00", "strain energy of the fixed cell, eV": 0.03}}}, "compared": {"Nb-rich": {"lowest of these sites": {"r²SCAN": "interstitial", "PBEsol": "interstitial", "RPBE": "interstitial", "optB86b-vdW": "interstitial"}, "each route's highest saddle over the guest on its lowest site, eV": {"as an interstitial": {"r²SCAN": 5.1, "PBEsol": 4.85, "RPBE": 4.56, "optB86b-vdW": 4.77}, "by Nb vacancies": {"r²SCAN": 6.55, "PBEsol": 6.52, "RPBE": 5.42, "optB86b-vdW": 6.54}, "by N vacancies": {"r²SCAN": 6.22, "PBEsol": 5.71, "RPBE": 5.41, "optB86b-vdW": 5.71}}, "lowest of these routes": {"r²SCAN": "as an interstitial", "PBEsol": "as an interstitial", "RPBE": "as an interstitial", "optB86b-vdW": "as an interstitial"}}, "N-rich": {"lowest of these sites": {"r²SCAN": "Nb site", "PBEsol": "Nb site", "RPBE": "Nb site", "optB86b-vdW": "Nb site"}, "each route's highest saddle over the guest on its lowest site, or in a pair with a vacancy where that lies lower, eV": {"as an interstitial": {"r²SCAN": 6.63, "PBEsol": 6.43, "RPBE": 5.51, "optB86b-vdW": 6.43}, "by Nb vacancies": {"r²SCAN": 2.76, "PBEsol": 2.77, "RPBE": 2.55, "optB86b-vdW": 2.86}, "by N vacancies": {"r²SCAN": 13.06, "PBEsol": 12.61, "RPBE": 10.18, "optB86b-vdW": 12.71}}, "such a pair's depth under the lowest site, with its vacancy paid for and with no clusters, eV": {"on Nb sites": {"r²SCAN": 0.35, "PBEsol": 0.18, "RPBE": 0.08, "optB86b-vdW": 0.27}}, "lowest of these routes": {"r²SCAN": "by Nb vacancies", "PBEsol": "by Nb vacancies", "RPBE": "by Nb vacancies", "optB86b-vdW": "by Nb vacancies"}}}, "run_times": ["r²SCAN relaxation of the perfect supercell, in our DFT code (128 atoms): 78 s on 16 vCPUs (AMD EPYC).", "r²SCAN single points at the full cutoff, on the fine mesh with a search for lower electronic states, and on the coarse mesh, in our DFT code (128 atoms): 542 s on 16 vCPUs (AMD EPYC).", "single points in PBEsol, RPBE, optB86b-vdW, in our DFT code (128 atoms): 111 s on 8 vCPUs (AMD EPYC).", "relaxations of a reference crystal or molecule in each functional, in our DFT code, 8 runs (1 to 2 atoms): 6 to 19 s each on 8 vCPUs (AMD EPYC).", "a search for single sites' forms with the learned potential PET-OMat-S 1.0, which only proposes structures, 2 runs (128 atoms): 54 to 130 s each on 4 vCPUs (AMD EPYC, Intel Xeon).", "r²SCAN relaxations of one site, in our DFT code, 2 runs (128 atoms): 92 to 219 s each on 8 vCPUs (AMD EPYC 9755).", "r²SCAN single points at the full cutoff, on the fine mesh with a search for lower electronic states, and on the coarse mesh, in our DFT code, 5 runs (128 to 129 atoms): 34 to 93 s each on one H100.", "single points in PBEsol, RPBE, optB86b-vdW, in our DFT code, 3 runs (128 to 129 atoms): 10 to 29 s each on one H100.", "a search for forms and paths with the learned potential PET-OMat-S 1.0, which only proposes structures (129 atoms): 461 s on 8 vCPUs (AMD EPYC).", "a stretch of the search for the lowest path, which is many r²SCAN relaxations and elastic bands, in our DFT code, 2 runs (129 atoms): 105 to 268 s each on one H100.", "a search for forms and paths with the learned potential PET-MAD-S 1.6, which only proposes structures (129 atoms): 1,234 s on 8 vCPUs (Intel Xeon)."]}